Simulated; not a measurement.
{"formula": "PbTiO3", "space_group": "R-3c", "property": "band gap under pressure", "method": {"name": "r²SCAN, from cells of slightly less and more volume with the shape and atoms relaxed, at 0 K", "program": "dft", "known_error": "In our tests of r²SCAN on nine mostly stiff crystals without moments, the gap's dE/d ln V was on average 1.0 eV from the measured one and its dE/dP 7 meV per GPa, though a soft crystal's error per GPa can be many times that."}, "notes": ["The slopes leave out spin–orbit coupling, which can change them.", "The remaining notes are on the crystal's structure and ground state.", "A real form can lie above another if it is made at high pressure or temperature. DFT can also misrank two forms, as r²SCAN puts rutile above anatase, and hcp Co above bcc.", "The gap in r²SCAN is typically 20 to 30% too narrow, by our tests."], "caution": "The crystal's structure or ground state is in some doubt; see the notes after the results.", "structure": {"cell": {"a": 5.567, "c": 13.618}, "sites": [["Pb", "6a", 0, 0, 0.25], ["Ti", "6b", 0, 0, 0], ["O", "18e", 0.4816, 0, 0.25]], "relaxed_in": "r²SCAN", "starting_structure": "a calculated one from the Open Quantum Materials Database"}, "values": {"gap_slope_with_pressure_meV_per_GPa": -9.0, "gap_slope_with_log_volume_eV": 1.73, "least_direct_gap_slope_with_log_volume_eV": 1.81, "hydrostatic_bulk_modulus_GPa": 192}, "measured": ["Measured on PbTiO3 (tetragonal perovskite, P4mm): bulk modulus 88 GPa (single crystal, Brillouin light scattering).", "Measured on PbTiO3 (tetragonal perovskite, P4mm): bulk modulus 82.4 GPa (Birch-Murnaghan fit, K0' assumed 4.0, X-ray diffraction compression)."], "ground_state": {"method": "r²SCAN", "program": "dft", "energy_above_hull_meV_per_atom": 29, "band_gap_eV": 1.87, "band_gap_with_spin_orbit_eV": 1.83, "magnetic_order": "none"}, "notes_on_the_results": {"notes": ["With 2% less and more volume (steps of 0.02 in ln V), and the shape and atoms relaxed, the pressure changes by +4.02 and −3.67 GPa, which is a bulk modulus of 192 GPa. Each 1% of volume changes a by 0.33% and c by 0.35%.", "The r²SCAN gap changes by −34 meV when squeezed and by +35 meV when stretched, so dE/d ln V is 1.73 eV and dE/dP is −9.0 meV per GPa.", "The least direct gap changes by −36 meV when squeezed and by +37 meV when stretched, so its dE/d ln V is 1.81 eV and its dE/dP is −9.4 meV per GPa.", "The remaining notes are on the crystal's structure and ground state.", "The crystal lies 29 meV per atom above another structure of this formula, a measured one (COD 2107521) in space group P4mm."]}, "run_times": {"this_property": ["r²SCAN relaxation in a fixed cell, 5 runs (10 atoms, 7×7×7 k-mesh): from 5 s (1 step) to 8 s (3 steps) on 16 vCPUs (AMD EPYC), summing to 34 s.", "r²SCAN single point with band energies, 3 runs (10 atoms, 4×4×4 k-mesh): from 7 s (bands at 40 k-points) to 10 s (bands at 43 k-points) on 4 vCPUs, summing to 25 s.", "Together these used 11 vCPU-minutes."]}}